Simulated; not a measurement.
{"material": "Si₀.₂₅Ge₀.₇₅/Si₀.₇₅Ge₀.₂₅ on Si₀.₂₅Ge₀.₇₅(110)", "family": "junctions of silicon, germanium and tin", "design": {"substrate": "Si0.25Ge0.75", "face": "110", "first": "Si0.25Ge0.75", "second": "Si0.75Ge0.25"}, "junction": "Si₀.₂₅Ge₀.₇₅/Si₀.₇₅Ge₀.₂₅ on Si₀.₂₅Ge₀.₇₅(110)", "substrate": "Si0.25Ge0.75", "face": "110", "method": "VASP. Each layer is strained to the substrate's lattice and relaxed in r²SCAN+rVV10. Its band edges are HSE06's, plus the shift that spin–orbit coupling gives the valence edge in r²SCAN. A superlattice of the two, relaxed in r²SCAN, lines them up. An alloy's conduction edge is the centre of its lowest unfolded valley. Its valence edge comes from the centre of its cell's three top levels, split again by the standard three-band formula, with its parents' calculated splitting under this strain and the cell's own strength of spin–orbit coupling.", "check_against_measurements": {"summary": "Against 19 measured junctions on (001), the barrier for holes missed by 0.10 eV on average, which passed narrowly. Most were measured by only one laboratory each, 17 have pure silicon as one side, and only three differ in tin, by up to 10%. The four barriers for electrons all join silicon to alloys with at most 35% germanium, so those in germanium-rich or tin alloys are unchecked, as are junctions of germanium with its tin alloys, the (110) face and the gaps.", "properties": {"barrier for holes": {"bar": "met", "least_change_taken_as_resolved": "0.2 eV"}, "barrier for electrons": {"bar": "missed, with only four measured junctions against the six needed, though those were 0.05 eV off on average", "least_change_taken_as_resolved": "0.2 eV"}}}, "limits": "The atoms are at rest and the interfaces abrupt. Each layer is taken as coherent and uniform, whether or not it could be grown so. This method's gaps are mostly too small, by up to about 0.3 eV in cubic III–V compounds, 0.5 in cubic II–VI ones and 0.9 in ZnO, so it can close a narrow gap that is really open. Against the centre of the top levels in cells of 256 atoms, in r²SCAN without spin–orbit coupling, an alloy's valence edge was mostly within 0.04 eV, but up to 0.12 too low in alloys of very unlike anions, whose highest, partly localised level lay up to 0.18 above it. The small cell also mixes the valleys, so the conduction edge can lie 0.3 eV above the cell's lowest level, and is then uncertain by about 0.1.", "definition": "A barrier is the step in energy that a carrier meets in passing from the first layer into the second, as the mean of the superlattice's two interfaces. For electrons it is the second layer's conduction edge less the first's, and for holes the first layer's valence edge less the second's.", "barriers_eV": {"HSE06": {"electrons": -0.326, "holes": 0.232}, "HSE06 with spin–orbit coupling": {"electrons": -0.326, "holes": 0.301}}, "alignment_as_calculated": "of type II, with electrons in the second layer and holes in the first, whose edges lie 0.62 eV apart", "first_layer": {"material": "Si0.25Ge0.75", "cell": "one special quasirandom structure of 32 atoms", "unstrained_a_by_Vegards_law_A": 5.596, "mean_strain_in_plane_percent": 0.0, "strain_along_growth_axis_percent": -0.17, "mean_tensile_stress_in_plane_GPa": 0.2, "mean_bond_lengths_A": {"Ge–Ge": 2.44, "Si–Ge": 2.403, "Si–Si": 2.367}, "band_gap_eV": {"HSE06": 1.021, "HSE06 with spin–orbit coupling": 0.943}, "HSE06_valleys_above_conduction_edge_eV": {"Δ": [0.02, 0.02, 0.0], "X": [0.15, 0.13, 0.08], "L": [0.09, 0.09, 0.1, 0.12], "Γ": [0.67]}, "splitting_of_top_two_valence_bands_from_its_parents_under_this_strain_eV": 0.0, "small_cells_own_highest_level_above_the_valence_edge_eV": 0.01, "structure_before_relaxing": {"cell_A": [[7.914, 0.0, 0.0], [0.0, 11.192, 0.0], [0.0, 0.0, 7.914]], "symbols": ["Ge", "Ge", "Ge", "Ge", "Ge", "Ge", "Ge", "Si", "Si", "Ge", "Ge", "Ge", "Ge", "Ge", "Ge", "Ge", "Ge", "Ge", "Ge", "Ge", "Ge", "Ge", "Si", "Ge", "Si", "Si", "Ge", "Ge", "Si", "Ge", "Si", "Si"], "positions_A": [[0.0, 0.0, 0.989], [0.0, 1.399, 2.968], [1.978, 2.798, 2.968], [1.978, 4.197, 0.989], [0.0, 0.0, 4.946], [0.0, 1.399, 6.925], [1.978, 2.798, 6.925], [1.978, 4.197, 4.946], [0.0, 5.596, 0.989], [0.0, 6.995, 2.968], [1.978, 8.394, 2.968], [1.978, 9.793, 0.989], [0.0, 5.596, 4.946], [0.0, 6.995, 6.925], [1.978, 8.394, 6.925], [1.978, 9.793, 4.946], [3.957, 0.0, 0.989], [3.957, 1.399, 2.968], [5.935, 2.798, 2.968], [5.935, 4.197, 0.989], [3.957, 0.0, 4.946], [3.957, 1.399, 6.925], [5.935, 2.798, 6.925], [5.935, 4.197, 4.946], [3.957, 5.596, 0.989], [3.957, 6.995, 2.968], [5.935, 8.394, 2.968], [5.935, 9.793, 0.989], [3.957, 5.596, 4.946], [3.957, 6.995, 6.925], [5.935, 8.394, 6.925], [5.935, 9.793, 4.946]]}, "structure_after_relaxing": {"cell_A": [[7.914, 0.0, 0.0], [0.0, 11.192, 0.0], [0.0, 0.0, 7.901]], "symbols": ["Ge", "Ge", "Ge", "Ge", "Ge", "Ge", "Ge", "Si", "Si", "Ge", "Ge", "Ge", "Ge", "Ge", "Ge", "Ge", "Ge", "Ge", "Ge", "Ge", "Ge", "Ge", "Si", "Ge", "Si", "Si", "Ge", "Ge", "Si", "Ge", "Si", "Si"], "positions_A": [[-0.005, 0.0, 0.983], [-0.003, 1.405, 2.972], [1.984, 2.832, 2.989], [1.982, 4.256, 0.987], [-0.035, -0.029, 4.943], [-0.026, 1.435, 6.905], [1.988, 2.839, 6.887], [2.009, 4.23, 4.938], [-0.012, 5.602, 0.979], [-0.006, 6.967, 2.944], [2.008, 8.352, 2.959], [1.986, 9.788, 0.987], [0.019, 5.573, 4.945], [-0.028, 6.996, 6.931], [1.983, 8.375, 6.916], [1.982, 9.781, 4.938], [3.962, 0.006, 0.98], [3.962, 1.399, 2.967], [5.933, 2.815, 2.959], [5.931, 4.227, 0.965], [3.992, -0.023, 4.947], [3.985, 1.429, 6.91], [5.928, 2.823, 6.916], [5.905, 4.203, 4.96], [3.969, 5.622, 1.004], [3.962, 6.947, 2.969], [5.904, 8.369, 2.99], [5.927, 9.759, 0.965], [3.94, 5.595, 4.92], [3.983, 6.973, 6.905], [5.93, 8.39, 6.888], [5.931, 9.753, 4.96]]}}, "second_layer": {"material": "Si0.75Ge0.25", "cell": "one special quasirandom structure of 32 atoms", "unstrained_a_by_Vegards_law_A": 5.486, "mean_strain_in_plane_percent": 2.01, "strain_along_growth_axis_percent": -1.01, "mean_tensile_stress_in_plane_GPa": 4.3, "mean_bond_lengths_A": {"Ge–Ge": 2.462, "Si–Ge": 2.414, "Si–Si": 2.383}, "band_gap_eV": {"HSE06": 0.927, "HSE06 with spin–orbit coupling": 0.917}, "HSE06_valleys_above_conduction_edge_eV": {"Δ": [0.0, 0.0, 0.04], "X": [0.11, 0.13, 0.04], "L": [0.44, 0.47, 0.76, 0.77], "Γ": [1.68]}, "splitting_of_top_two_valence_bands_from_its_parents_under_this_strain_eV": 0.22, "small_cells_own_highest_level_above_the_valence_edge_eV": 0.005, "structure_before_relaxing": {"cell_A": [[7.914, 0.0, 0.0], [0.0, 11.192, 0.0], [0.0, 0.0, 7.667]], "symbols": ["Si", "Si", "Si", "Ge", "Si", "Si", "Si", "Si", "Ge", "Si", "Si", "Si", "Ge", "Si", "Si", "Si", "Si", "Si", "Si", "Si", "Si", "Ge", "Ge", "Si", "Ge", "Si", "Ge", "Si", "Si", "Ge", "Si", "Si"], "positions_A": [[0.0, 0.0, 0.958], [0.0, 1.399, 2.875], [1.978, 2.798, 2.875], [1.978, 4.197, 0.958], [0.0, 0.0, 4.792], [0.0, 1.399, 6.708], [1.978, 2.798, 6.708], [1.978, 4.197, 4.792], [0.0, 5.596, 0.958], [0.0, 6.995, 2.875], [1.978, 8.394, 2.875], [1.978, 9.793, 0.958], [0.0, 5.596, 4.792], [0.0, 6.995, 6.708], [1.978, 8.394, 6.708], [1.978, 9.793, 4.792], [3.957, 0.0, 0.958], [3.957, 1.399, 2.875], [5.935, 2.798, 2.875], [5.935, 4.197, 0.958], [3.957, 0.0, 4.792], [3.957, 1.399, 6.708], [5.935, 2.798, 6.708], [5.935, 4.197, 4.792], [3.957, 5.596, 0.958], [3.957, 6.995, 2.875], [5.935, 8.394, 2.875], [5.935, 9.793, 0.958], [3.957, 5.596, 4.792], [3.957, 6.995, 6.708], [5.935, 8.394, 6.708], [5.935, 9.793, 4.792]]}, "structure_after_relaxing": {"cell_A": [[7.914, 0.0, 0.0], [0.0, 11.192, 0.0], [0.0, 0.0, 7.68]], "symbols": ["Si", "Si", "Si", "Ge", "Si", "Si", "Si", "Si", "Ge", "Si", "Si", "Si", "Ge", "Si", "Si", "Si", "Si", "Si", "Si", "Si", "Si", "Ge", "Ge", "Si", "Ge", "Si", "Ge", "Si", "Si", "Ge", "Si", "Si"], "positions_A": [[0.008, -0.003, 0.965], [-0.002, 1.399, 2.888], [1.978, 2.745, 2.908], [1.969, 4.16, 0.963], [0.004, -0.009, 4.794], [0.025, 1.382, 6.711], [1.956, 2.771, 6.691], [1.996, 4.179, 4.795], [-0.021, 5.615, 0.964], [0.025, 7.035, 2.885], [1.978, 8.393, 2.884], [1.976, 9.802, 0.971], [0.007, 5.592, 4.796], [-0.003, 7.053, 6.715], [1.957, 8.422, 6.717], [1.972, 9.807, 4.789], [3.951, -0.03, 0.984], [3.96, 1.39, 2.884], [5.936, 2.769, 2.885], [5.943, 4.186, 0.991], [3.954, -0.035, 4.776], [3.93, 1.378, 6.717], [5.959, 2.794, 6.715], [5.918, 4.208, 4.768], [3.976, 5.584, 0.985], [3.931, 7.01, 2.909], [5.936, 8.398, 2.889], [5.939, 9.829, 0.945], [3.95, 5.566, 4.777], [3.961, 7.034, 6.691], [5.958, 8.431, 6.713], [5.942, 9.835, 4.817]]}}, "superlattice_before_relaxing": {"cell_A": [[7.914, 0.0, 0.0], [0.0, 11.192, 0.0], [0.0, 0.0, 31.161]], "symbols": ["Ge", "Ge", "Ge", "Ge", "Ge", "Ge", "Ge", "Si", "Si", "Ge", "Ge", "Ge", "Ge", "Ge", "Ge", "Ge", "Ge", "Ge", "Ge", "Ge", "Ge", "Ge", "Si", "Ge", "Si", "Si", "Ge", "Ge", "Si", "Ge", "Si", "Si", "Ge", "Ge", "Ge", "Ge", "Ge", "Ge", "Ge", "Si", "Si", "Ge", "Ge", "Ge", "Ge", "Ge", "Ge", "Ge", "Ge", "Ge", "Ge", "Ge", "Ge", "Ge", "Si", "Ge", "Si", "Si", "Ge", "Ge", "Si", "Ge", "Si", "Si", "Si", "Si", "Si", "Ge", "Si", "Si", "Si", "Si", "Ge", "Si", "Si", "Si", "Ge", "Si", "Si", "Si", "Si", "Si", "Si", "Si", "Si", "Ge", "Ge", "Si", "Ge", "Si", "Ge", "Si", "Si", "Ge", "Si", "Si", "Si", "Si", "Si", "Ge", "Si", "Si", "Si", "Si", "Ge", "Si", "Si", "Si", "Ge", "Si", "Si", "Si", "Si", "Si", "Si", "Si", "Si", "Ge", "Ge", "Si", "Ge", "Si", "Ge", "Si", "Si", "Ge", "Si", "Si"], "positions_A": [[7.909, 0.0, 0.983], [7.911, 1.405, 2.972], [1.984, 2.832, 2.989], [1.982, 4.256, 0.987], [7.879, 11.163, 4.943], [7.888, 1.435, 6.905], [1.988, 2.839, 6.887], [2.009, 4.23, 4.938], [7.902, 5.602, 0.979], [7.908, 6.967, 2.944], [2.008, 8.352, 2.959], [1.986, 9.788, 0.987], [0.019, 5.573, 4.945], [7.886, 6.996, 6.931], [1.983, 8.375, 6.916], [1.982, 9.781, 4.938], [3.962, 0.006, 0.98], [3.962, 1.399, 2.967], [5.933, 2.815, 2.959], [5.931, 4.227, 0.965], [3.992, 11.169, 4.947], [3.985, 1.429, 6.91], [5.928, 2.823, 6.916], [5.905, 4.203, 4.96], [3.969, 5.622, 1.004], [3.962, 6.947, 2.969], [5.904, 8.369, 2.99], [5.927, 9.759, 0.965], [3.94, 5.595, 4.92], [3.983, 6.973, 6.905], [5.93, 8.39, 6.888], [5.931, 9.753, 4.96], [7.909, 0.0, 8.884], [7.911, 1.405, 10.872], [1.984, 2.832, 10.89], [1.982, 4.256, 8.888], [7.879, 11.163, 12.844], [7.888, 1.435, 14.806], [1.988, 2.839, 14.788], [2.009, 4.23, 12.839], [7.902, 5.602, 8.88], [7.908, 6.967, 10.844], [2.008, 8.352, 10.86], [1.986, 9.788, 8.888], [0.019, 5.573, 12.846], [7.886, 6.996, 14.831], [1.983, 8.375, 14.817], [1.982, 9.781, 12.839], [3.962, 0.006, 8.88], [3.962, 1.399, 10.868], [5.933, 2.815, 10.859], [5.931, 4.227, 8.865], [3.992, 11.169, 12.848], [3.985, 1.429, 14.81], [5.928, 2.823, 14.817], [5.905, 4.203, 12.86], [3.969, 5.622, 8.905], [3.962, 6.947, 10.869], [5.904, 8.369, 10.891], [5.927, 9.759, 8.866], [3.94, 5.595, 12.82], [3.983, 6.973, 14.806], [5.93, 8.39, 14.788], [5.931, 9.753, 12.861], [0.008, 11.189, 16.766], [7.912, 1.399, 18.689], [1.978, 2.745, 18.709], [1.969, 4.16, 16.764], [0.004, 11.183, 20.596], [0.025, 1.382, 22.512], [1.956, 2.771, 22.492], [1.996, 4.179, 20.596], [7.893, 5.615, 16.765], [0.025, 7.035, 18.687], [1.978, 8.393, 18.685], [1.976, 9.802, 16.773], [0.007, 5.592, 20.597], [7.91, 7.053, 22.516], [1.957, 8.422, 22.518], [1.972, 9.807, 20.591], [3.951, 11.162, 16.785], [3.96, 1.39, 18.685], [5.936, 2.769, 18.686], [5.943, 4.186, 16.792], [3.954, 11.157, 20.577], [3.93, 1.378, 22.518], [5.959, 2.794, 22.516], [5.918, 4.208, 20.569], [3.976, 5.584, 16.786], [3.931, 7.01, 18.71], [5.936, 8.398, 18.691], [5.939, 9.829, 16.746], [3.95, 5.566, 20.578], [3.961, 7.034, 22.492], [5.958, 8.431, 22.514], [5.942, 9.835, 20.618], [0.008, 11.189, 24.446], [7.912, 1.399, 26.369], [1.978, 2.745, 26.389], [1.969, 4.16, 24.444], [0.004, 11.183, 28.276], [0.025, 1.382, 30.193], [1.956, 2.771, 30.172], [1.996, 4.179, 28.277], [7.893, 5.615, 24.446], [0.025, 7.035, 26.367], [1.978, 8.393, 26.365], [1.976, 9.802, 24.453], [0.007, 5.592, 28.277], [7.91, 7.053, 30.196], [1.957, 8.422, 30.198], [1.972, 9.807, 28.271], [3.951, 11.162, 24.465], [3.96, 1.39, 26.365], [5.936, 2.769, 26.366], [5.943, 4.186, 24.473], [3.954, 11.157, 28.257], [3.93, 1.378, 30.198], [5.959, 2.794, 30.196], [5.918, 4.208, 28.249], [3.976, 5.584, 24.466], [3.931, 7.01, 26.39], [5.936, 8.398, 26.371], [5.939, 9.829, 24.427], [3.95, 5.566, 28.258], [3.961, 7.034, 30.172], [5.958, 8.431, 30.194], [5.942, 9.835, 28.298]]}, "superlattice_after_relaxing": {"cell_A": [[7.914, 0.0, 0.0], [0.0, 11.192, 0.0], [0.0, 0.0, 31.161]], "symbols": ["Ge", "Ge", "Ge", "Ge", "Ge", "Ge", "Ge", "Si", "Si", "Ge", "Ge", "Ge", "Ge", "Ge", "Ge", "Ge", "Ge", "Ge", "Ge", "Ge", "Ge", "Ge", "Si", "Ge", "Si", "Si", "Ge", "Ge", "Si", "Ge", "Si", "Si", "Ge", "Ge", "Ge", "Ge", "Ge", "Ge", "Ge", "Si", "Si", "Ge", "Ge", "Ge", "Ge", "Ge", "Ge", "Ge", "Ge", "Ge", "Ge", "Ge", "Ge", "Ge", "Si", "Ge", "Si", "Si", "Ge", "Ge", "Si", "Ge", "Si", "Si", "Si", "Si", "Si", "Ge", "Si", "Si", "Si", "Si", "Ge", "Si", "Si", "Si", "Ge", "Si", "Si", "Si", "Si", "Si", "Si", "Si", "Si", "Ge", "Ge", "Si", "Ge", "Si", "Ge", "Si", "Si", "Ge", "Si", "Si", "Si", "Si", "Si", "Ge", "Si", "Si", "Si", "Si", "Ge", "Si", "Si", "Si", "Ge", "Si", "Si", "Si", "Si", "Si", "Si", "Si", "Si", "Ge", "Ge", "Si", "Ge", "Si", "Ge", "Si", "Si", "Ge", "Si", "Si"], "positions_A": [[7.922, 0.015, 0.952], [7.914, 1.407, 2.957], [1.982, 2.84, 2.985], [1.974, 4.238, 0.961], [7.876, 11.168, 4.935], [7.887, 1.437, 6.904], [1.988, 2.841, 6.885], [2.011, 4.234, 4.937], [7.917, 5.639, 0.956], [7.911, 6.969, 2.945], [2.008, 8.355, 2.954], [1.978, 9.754, 0.95], [0.019, 5.573, 4.944], [7.886, 7.001, 6.928], [1.983, 8.383, 6.915], [1.984, 9.791, 4.931], [3.95, -0.01, 0.969], [3.96, 1.401, 2.953], [5.935, 2.825, 2.95], [5.94, 4.262, 0.969], [3.996, 11.178, 4.944], [3.986, 1.432, 6.913], [5.928, 2.825, 6.923], [5.904, 4.201, 4.964], [3.953, 5.628, 1.014], [3.958, 6.946, 2.978], [5.905, 8.371, 2.997], [5.937, 9.766, 0.976], [3.941, 5.599, 4.926], [3.984, 6.979, 6.906], [5.93, 8.396, 6.891], [5.93, 9.755, 4.964], [7.909, 0.007, 8.891], [7.911, 1.415, 10.883], [1.984, 2.845, 10.894], [1.983, 4.259, 8.884], [7.876, 11.162, 12.847], [7.884, 1.395, 14.84], [1.986, 2.8, 14.777], [2.011, 4.232, 12.852], [7.903, 5.606, 8.875], [7.908, 6.963, 10.841], [2.01, 8.35, 10.871], [1.987, 9.791, 8.896], [0.02, 5.584, 12.853], [7.882, 7.032, 14.821], [1.984, 8.42, 14.868], [1.984, 9.784, 12.852], [3.963, 0.012, 8.89], [3.963, 1.41, 10.88], [5.933, 2.829, 10.877], [5.931, 4.231, 8.872], [3.996, 11.172, 12.855], [3.988, 1.39, 14.851], [5.93, 2.808, 14.855], [5.905, 4.204, 12.894], [3.968, 5.625, 8.899], [3.962, 6.941, 10.862], [5.903, 8.363, 10.89], [5.927, 9.761, 8.871], [3.941, 5.606, 12.818], [3.988, 7.009, 14.78], [5.93, 8.444, 14.804], [5.93, 9.756, 12.849], [-0.004, 11.175, 16.797], [7.908, 1.396, 18.702], [1.98, 2.738, 18.712], [1.978, 4.177, 16.787], [0.005, 11.178, 20.602], [0.025, 1.38, 22.512], [1.956, 2.769, 22.492], [1.995, 4.176, 20.596], [7.878, 5.58, 16.788], [0.021, 7.033, 18.683], [1.979, 8.39, 18.689], [1.983, 9.834, 16.81], [0.008, 5.592, 20.597], [7.91, 7.048, 22.519], [1.955, 8.415, 22.519], [1.97, 9.798, 20.596], [3.96, 11.175, 16.798], [3.962, 1.388, 18.699], [5.933, 2.758, 18.693], [5.934, 4.153, 16.787], [3.952, 11.148, 20.58], [3.929, 1.375, 22.514], [5.958, 2.792, 22.508], [5.918, 4.209, 20.563], [3.991, 5.581, 16.775], [3.935, 7.01, 18.7], [5.934, 8.395, 18.684], [5.931, 9.823, 16.737], [3.948, 5.563, 20.57], [3.96, 7.028, 22.491], [5.958, 8.426, 22.51], [5.943, 9.832, 20.614], [0.007, 11.184, 24.44], [7.91, 1.388, 26.361], [1.978, 2.732, 26.387], [1.969, 4.155, 24.448], [0.006, 11.183, 28.274], [0.03, 1.42, 30.161], [1.958, 2.809, 30.179], [1.996, 4.177, 28.263], [7.891, 5.612, 24.451], [0.024, 7.039, 26.37], [1.977, 8.395, 26.356], [1.975, 9.799, 24.445], [0.007, 5.58, 28.269], [7.915, 7.021, 30.204], [1.956, 8.378, 30.15], [1.971, 9.803, 28.259], [3.95, 11.156, 24.457], [3.96, 1.377, 26.356], [5.935, 2.756, 26.352], [5.942, 4.18, 24.467], [3.951, 11.153, 28.253], [3.926, 1.417, 30.158], [5.957, 2.805, 30.158], [5.917, 4.208, 28.218], [3.976, 5.582, 24.473], [3.931, 7.014, 26.399], [5.936, 8.404, 26.373], [5.939, 9.826, 24.421], [3.949, 5.555, 28.259], [3.956, 7.0, 30.197], [5.958, 8.38, 30.178], [5.943, 9.832, 28.312]]}, "run_times": ["r²SCAN+rVV10 relaxation of a strained layer in VASP, 2 runs (32 atoms): 881 to 1,791 s each on 16 vCPUs (AMD EPYC, Intel Xeon).", "r²SCAN and HSE06 levels of a strained layer in VASP, 2 runs (32 atoms): 1,124 to 3,064 s each on 16 vCPUs (AMD EPYC, Intel Xeon).", "r²SCAN levels of a strained layer, without and with spin–orbit coupling, in VASP, 2 runs (32 atoms): 379 to 705 s each on 16 vCPUs (Intel Xeon).", "r²SCAN relaxation of the superlattice in VASP (128 atoms): 1,351 s on 60 vCPUs (AMD EPYC)."]}